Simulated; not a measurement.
{"formula": "Na8GeAs4", "space_group": "Fd-3m", "property": "point defect", "of": {"defect": "Ge on Na's site", "site": ["Na", "48f", 0.3986, 0.125, 0.125]}, "method": {"name": "HSE06 supercell at one k-point, with the atoms held where r²SCAN left them after a search in PBEsol, and corrected for its size", "program": "VASP 6.6.1, with our DFT code for the band gap and the permittivities, and pydefect 0.10.1 for the correction"}, "notes": ["Only the nearest neighbours are listed, so longer bonds may be left out.", "A shallow level's depth isn't the hybrid's own, since the model takes its mass and permittivity from the study in r²SCAN."], "caution": "Some of these results are doubtful; see the notes after them.", "structure": {"origin_choice": 2, "cell": {"a": 13.732}, "sites": [["Na", "16c", 0, 0, 0], ["Na", "48f", 0.3986, 0.125, 0.125], ["Ge", "8a", 0.125, 0.125, 0.125], ["As", "32e", 0.2304, 0.2304, 0.2304]], "relaxed_in": "r²SCAN", "starting_structure": "a guess, made by putting other elements into another crystal's structure, and relaxing or resizing it with learned potentials"}, "values": {"host_band_gap_eV": 0.71, "stable_charges": [1, 0], "transition_levels": [{"charges": "+1/0", "above_valence_band_eV": 0.68, "below_conduction_band_eV": 0.02, "kind": "shallow donor"}]}, "ground_state": {"method": "r²SCAN", "program": "our DFT code", "energy_above_hull_meV_per_atom": 0, "magnetic_order": "none"}, "notes_on_the_results": {"notes": ["Charges from +3 to −1 were calculated, in a supercell of 52 atoms whose images lie 9.7 Å apart. There, at one mean-value k-point, away from Γ, VASP relaxed 19 defect structures with PBEsol, and then, with r²SCAN, the best at each charge that the defect held. A relaxation stops, often at its first step in the second functional, once it is predicted to gain under 4 meV more in the first or 8 meV in the second, and that gain is counted. One that runs out of steps may have up to 50 meV left. The size correction (after Kumagai and Oba) uses a static permittivity of 10.3, from our DFT code's perturbation theory with r²SCAN. That functional gives this crystal a direct gap of only 0.44 eV, so the permittivity is a rough one, from a coarse k-mesh that avoids the points of high symmetry. Of two sites it is on the one that is lowest at a charge of +3, by 0.70 eV in PBEsol. Its other charges were started only there, and on another site its levels may differ.", "VASP then ran HSE06 on two of the defect's structures and on the perfect cell, with the atoms held. Those are the states that were stable in r²SCAN or might become so, and the hybrid hasn't tested any other charge. The valence-band top is the perfect cell's highest level, moved by r²SCAN's step from its k-point to the true top, and the gap of 0.7 eV is HSE06's by our DFT code.", "As the Fermi level rises through the gap, the defect's charge goes from +1 to 0. (+1/0) is shallow: no deeper state of its electron was found, and a hydrogen-like model with a calculated band mass of 0.16 free-electron masses binds it by roughly 0.021 eV. No negative state was found to be stable in the gap.", "Counting from the valence-band top, the study from r²SCAN's energies, in the same gap, has (+1/0) shallow, about 0.021 eV from the conduction-band bottom by a hydrogen-like model.", "At a charge of +1, it has 4 As at 2.74 to 2.93 Å and 6 Na at 3.18 to 3.51 Å, where Na had 4 As at 3.03 to 3.09 Å and 6 Na at 3.17 to 3.46 Å.", "The remaining notes are on the crystal's structure and ground state.", "In r²SCAN, a gap as narrow as this crystal's is often half the real one, or less."], "on_the_method": {"known_error": "This sort of defect wasn't checked systematically, but donors' levels deeper than 0.1 eV were 0.3 eV from measured ones on average, and anion vacancies' 0.5 eV."}}, "run_times": {"this_property": ["Our DFT code, r²SCAN single point (26 atoms, 16 k-points): 12 s on 4 vCPUs (Intel Xeon).", "Our DFT code, HSE06 single point with band energies (26 atoms, 3×3×3 k-mesh, bands at 1 k-point): 44 s on 32 vCPUs (AMD EPYC).", "Our DFT code, r²SCAN single point with band energies (26 atoms, 3×3×3 k-mesh, bands at 4 k-points): 25 s on 4 vCPUs (Intel Xeon).", "Our DFT code, r²SCAN DFPT permittivity and Born charges with their ground state (26 atoms, 16 k-points): 5.1 min on 16 vCPUs (AMD EPYC).", "Our DFT code, r²SCAN DFPT Γ-point phonons with their ground state (26 atoms, 16 k-points): 27 min on 16 vCPUs (Intel Xeon).", "pydefect, finite-size charge corrections, 27 runs: 1 to 4 s each on 4 vCPUs (AMD EPYC), summing to 59 s.", "Its runs, timed or not, include those on the perfect crystal, and the semilocal search for the defect's structures."]}}